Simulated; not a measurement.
{"what": "The passage of one Au atom through monolayer 1H-MoS₂ with no defect, at 6% biaxial tension.", "series": ["Metals through monolayer 1H-MoS₂ with no defect, at 6% biaxial tension (the metal changes)", "Au through monolayer 1H-MoS₂ with no defect, under biaxial tension (the strain changes)"], "method": "Plane-wave PAW DFT in our DFT code, with a smooth cutoff about 450 eV, Gaussian smearing of 0.01 eV, a dipole correction and a search for lower electronic states at each minimum and top. Structures, and every value that names no other method, are from r²SCAN+rVV10 on Γ alone, at its own lattice constant. The values of HSE06+rVV10, rev-vdW-DF2, RPBE are single points at those structures, and not their own minima or saddles. HSE06's rVV10 has our DFT code's own fitted damping. RPBE has no dispersion. Each value under energies includes the change that r²SCAN+rVV10 gave on a Γ-centred 3×3 k-mesh. The periodic cell is neutral, with one guest, and the sheet free-standing, with no substrate, metal film or field. Energies are static, with no zero-point or thermal terms, and with collinear spin and no spin–orbit coupling.", "search": "The learned potential PET-MAD-S 1.6 proposed the structures: it dropped the atom on up to ten spots of each face (or of one, where they're alike) and put it at 16 random places in the sheet, all within 2.5 Å of the cell's middle, and relaxed 8 ways through, of which 2 had their minima relaxed in DFT. The minima and tops given here were then relaxed in r²SCAN+rVV10, with every atom free and the cell fixed, the tops by a climbing elastic band. The atom was also dropped on any of the usual sites that those lacked in r²SCAN+rVV10 itself. The path is the lowest over all those hops, which may be joined through copies by symmetry. Hops that looked far lower than the highest weren't climbed. No path was tried on which the atom stays behind in place of one of the sheet's, so a lower route may exist. The landings and the path were chosen on the coarser k-mesh. In choosing the deepest minimum, two more within 0.15 eV of the lowest were also compared on the finer one.", "lab_check": "The barriers are unchecked, as we found no measured one for a metal's passage through a known opening. Against related measurements, mostly on supported sheets or bulk crystals, r²SCAN+rVV10 missed two of our marks. Taking a top under the free atom's energy plus 0.3 eV as passable, it gave 4 of 5 reported outcomes (3 of them inferred with DFT's help), but not the only one that was blocked, Au at bilayer silica. For K on graphene it gave a binding 46% (0.46 eV) stronger, and a height just over 7% lower, than those on graphite, against marks of 25% and 7%. It met our marks on 6 bond lengths in graphene's holes (1.2% off on average; 4 are EXAFS fits of N-doped carbon powders) and on adatoms' sites and magnetism (5 of 6 right, but not Co's site).", "known_errors": "The search can miss a lower path or minimum. A second one, with other random starts and twice the effort, moved 5 of 58 random cases' barriers by over 0.1 eV: one down by 0.4 eV (53%), and four up by 8 to 14%. Another learned potential led DFT to a barrier over 0.1 eV lower in 2 of 27 (by 4 to 5%), and to such a deeper minimum in 1 of 28 (by 7% of its binding). Cells about twice as large moved 10 barriers by 0.05 eV on average (1.5% of their mean, but 45% of the smallest), and their binding energies by up to 7%, though the cases that depend most on the k-mesh weren't among them. In 4 cases VASP, on the same structures, differed by up to 0.02 eV in the barrier (at most 8%) and up to 0.13 eV in the binding energy (29% of that one).", "definitions": "A minimum counts if the guest has pulled none of the sheet's atoms from its place, or else only where no other was found. A landing is the lowest such one that an atom dropped from that side relaxed into, which can lie within the sheet, or at which the proposed paths stopped at over 2.1 Å from the middle on that side, if the way from there has the same top. A barrier is the path's top over that landing, so it leaves out the energy to get away again afterwards. The binding energy is the free atom's and the empty sheet's, less that of the deepest minimum that counts, which needn't lie on the path. A height is over the sheet's middle plane, as that lies about the atom. The solid metal is fcc Au.", "empty_sheet": {"cell": "Mo27S54", "unstrained_lattice_constant_A": 3.172, "faces_are_alike": true, "widest_straight_channel_radius_to_the_nuclei_A": 1.94, "cell_moment_muB": {"r²SCAN+rVV10": 0.0, "HSE06+rVV10": 0.0, "rev-vdW-DF2": 0.0, "RPBE": 0.0}, "highest_filled_and_lowest_empty_level_from_the_upper_vacuum_eV": {"r²SCAN+rVV10": [-5.82, -5.29], "HSE06+rVV10": [-6.12, -5.25]}}, "free_atom_moment_muB": {"r²SCAN+rVV10": 1.0, "HSE06+rVV10": 1.0, "rev-vdW-DF2": 1.0, "RPBE": 1.0}, "energies": {"barrier_from_above_eV": {"r²SCAN+rVV10": 1.58, "HSE06+rVV10": 1.04, "rev-vdW-DF2": 1.8, "RPBE": 2.41}, "binding_energy_eV": {"r²SCAN+rVV10": 1.1, "HSE06+rVV10": 1.1, "rev-vdW-DF2": 0.91, "RPBE": 0.31}, "top_over_the_free_atom_eV": {"r²SCAN+rVV10": 0.48, "HSE06+rVV10": -0.06, "rev-vdW-DF2": 0.88, "RPBE": 2.11}, "deepest_minimum_over_the_solid_metal_eV": {"r²SCAN+rVV10": 2.71}, "top_over_the_solid_metal_eV": {"r²SCAN+rVV10": 4.3}}, "agreement": {"barrier_from_above": "The 4 functionals span 1.37 eV (87% of r²SCAN+rVV10's value), and agree on the sign.", "binding_energy": "The 4 functionals span 0.79 eV (72% of r²SCAN+rVV10's value), and agree on the sign.", "top_over_the_free_atom": "The 4 functionals span 2.17 eV (452% of r²SCAN+rVV10's value), and differ in sign."}, "rates": {"about": "log₁₀ of the passages a second of an atom at the upper landing, by Arrhenius's law with an assumed, and not calculated, attempt frequency of 10¹³ per second. It leaves out getting away on the far side, and the atom's leaving by easier ways.", "at_100_C": {"r²SCAN+rVV10": -8.3, "HSE06+rVV10": -1.0, "rev-vdW-DF2": -11.3, "RPBE": -19.5, "spread_in_decades": 18.5}, "at_400_C": {"r²SCAN+rVV10": 1.2, "HSE06+rVV10": 5.2, "rev-vdW-DF2": -0.5, "RPBE": -5.0, "spread_in_decades": 10.3}}, "landing_from_above": {"height_A": 3.67, "nearest_neighbours_A": {"S": [2.24]}, "guest_hirshfeld_moment_muB": 0.2, "guest_bader_charge_e": 0.13, "largest_move_of_a_sheet_atom_A": 0.1, "cell_moment_muB": {"r²SCAN+rVV10": 1.0, "HSE06+rVV10": 1.0, "rev-vdW-DF2": 0.9, "RPBE": 0.99}, "about_the_moments": "On the finer k-mesh r²SCAN+rVV10 gives the cell 0.56 μB, so these moments, and the splitting of any levels, come partly from the coarser one.", "highest_filled_and_lowest_empty_level_from_the_upper_vacuum_eV": {"r²SCAN+rVV10": [-5.16, -5.08], "HSE06+rVV10": [-5.24, -4.9]}}, "top_of_the_path": {"height_A": -0.0, "nearest_neighbours_A": {"S": [2.46, 2.47], "Mo": [2.64, 2.71, 2.87]}, "guest_hirshfeld_moment_muB": 0.02, "guest_bader_charge_e": -0.01, "sheet_bonds_opened": ["Mo–S from 2.45 to 4.53 Å", "Mo–S from 2.45 to 4.53 Å"], "sheet_bonds_made": ["Mo–S from 4.16 to 2.53 Å", "Mo–S from 4.16 to 2.53 Å"], "largest_move_of_a_sheet_atom_A": 1.71, "cell_moment_muB": {"r²SCAN+rVV10": 1.0, "HSE06+rVV10": 1.0, "rev-vdW-DF2": 1.0, "RPBE": 1.0}, "highest_filled_and_lowest_empty_level_from_the_upper_vacuum_eV": {"r²SCAN+rVV10": [-5.73, -5.44], "HSE06+rVV10": [-6.07, -5.38]}, "energy_of_bending_the_sheet_alone_eV": 4.04}, "path": {"about": "From above to below, in r²SCAN+rVV10, without the finer mesh. Energies count from the landing from above, and the images' include the smearing's entropy.", "steps": [{"minimum_eV": 0.0, "height_A": 3.67, "nearest_neighbours_A": {"S": [2.24]}}, {"hop": "climbed", "top_eV": 1.59, "images_height_A": [3.67, 3.5, 2.86, 2.28, 1.73, 1.37, 0.77, -0.0, -1.05], "images_eV": [0.0, 0.05, 0.1, 0.46, 0.51, 1.56, 1.2, 1.59, 1.07], "images_cell_moment_muB": [1.0, 1.0, 1.0, 1.0, 1.0, 1.0, 1.0, 1.0, 1.0], "its_dips_relaxed": [{"minimum_eV": 1.07, "height_A": 1.05, "nearest_neighbours_A": {"S": [2.32, 2.36], "Mo": [2.72, 2.8, 2.82]}}]}, {"minimum_eV": 1.07, "height_A": -1.05, "nearest_neighbours_A": {"S": [2.32, 2.35], "Mo": [2.72, 2.8, 2.82]}}, {"hop": "climbed", "top_eV": 1.55, "images_height_A": [-1.05, -1.38, -1.58, -2.0, -2.44, -2.88, -3.24, -3.56, -3.67], "images_eV": [1.07, 1.55, 0.82, 0.38, 0.43, 0.08, 0.06, 0.03, 0.0], "images_cell_moment_muB": [1.0, 1.0, 1.0, 1.0, 1.0, 1.0, 1.0, 1.0, 1.0]}, {"minimum_eV": 0.0, "height_A": -3.67, "nearest_neighbours_A": {"S": [2.24]}}]}, "structures": {"about": "Cartesian positions in Å, from r²SCAN+rVV10, of the guest and of 24 of the sheet's atoms about its way.", "cell": [[15.132, 8.737, 0.0], [-15.132, 8.737, 0.0], [0.0, 0.0, 17.0]], "empty": ["Mo 3.36 1.94 0.00", "Mo 0.00 1.94 0.00", "S 1.68 0.97 1.50", "S 1.68 0.97 -1.50", "S 0.00 3.88 1.50", "S 0.00 3.88 -1.50", "Mo -3.36 -3.88 0.00", "S -1.68 -4.85 1.50", "S -1.68 -4.85 -1.50", "Mo 0.00 -3.88 0.00", "Mo -1.68 -0.97 0.00", "S 0.00 -1.94 1.50", "S 0.00 -1.94 -1.50", "Mo 1.68 -0.97 0.00", "S 3.36 -1.94 1.50", "S 3.36 -1.94 -1.50", "Mo -5.04 -0.97 0.00", "S -3.36 -1.94 1.50", "S -3.36 -1.94 -1.50", "S -5.04 0.97 1.50", "S -5.04 0.97 -1.50", "Mo -3.36 1.94 0.00", "S -1.68 0.97 1.50", "S -1.68 0.97 -1.50"], "landing_from_above": ["Au 0.00 -1.89 3.64", "Mo 3.37 1.95 0.00", "Mo 0.00 1.94 0.00", "S 1.69 0.98 1.50", "S 1.69 0.98 -1.50", "S 0.00 3.88 1.50", "S 0.00 3.89 -1.50", "Mo -3.36 -3.88 0.00", "S -1.68 -4.87 1.49", "S -1.69 -4.87 -1.51", "Mo 0.00 -3.93 -0.02", "Mo -1.72 -0.94 0.00", "S 0.00 -1.93 1.40", "S 0.00 -1.94 -1.48", "Mo 1.71 -0.95 0.00", "S 3.37 -1.94 1.50", "S 3.38 -1.94 -1.50", "Mo -5.06 -0.97 0.00", "S -3.37 -1.94 1.50", "S -3.38 -1.94 -1.50", "S -5.05 0.98 1.50", "S -5.05 0.98 -1.49", "Mo -3.37 1.95 0.00", "S -1.69 0.98 1.50", "S -1.69 0.98 -1.50"], "top_of_the_path": ["Au -0.62 -0.70 0.00", "Mo 3.40 1.92 0.00", "Mo 0.05 2.08 0.00", "S 1.76 0.95 1.48", "S 1.76 0.95 -1.48", "S 0.01 3.97 1.51", "S 0.01 3.97 -1.51", "Mo -3.50 -3.89 0.00", "S -1.65 -4.75 1.47", "S -1.65 -4.75 -1.47", "Mo 0.22 -3.94 0.00", "Mo -3.22 -0.21 0.00", "S 0.54 -2.17 1.61", "S 0.54 -2.17 -1.61", "Mo 2.05 -1.11 0.00", "S 3.65 -2.05 1.53", "S 3.65 -2.05 -1.53", "Mo -5.53 -1.24 0.00", "S -3.77 -2.01 1.53", "S -3.77 -2.01 -1.53", "S -4.97 0.88 1.45", "S -4.97 0.88 -1.45", "Mo -3.33 2.35 0.00", "S -1.76 1.16 1.50", "S -1.76 1.16 -1.50"]}, "run_times": ["relaxation with r²SCAN+rVV10 in our DFT code (3 atoms): 6 s on 8 vCPUs (AMD EPYC).", "starting structures, relaxed by the learned potential PET-MAD-S 1.6 (81 atoms): 42 s on 4 vCPUs (AMD EPYC).", "r²SCAN+rVV10 relaxations in our DFT code, with searches for lower electronic states, 11 runs (81 to 82 atoms): 99 to 1,635 s each on 16 vCPUs (AMD EPYC, AMD EPYC 9755, Intel Xeon).", "a search for resting places and paths, by the learned potential PET-MAD-S 1.6 (82 atoms): 679 s on 8 vCPUs (AMD EPYC).", "r²SCAN+rVV10 climbing elastic band in our DFT code, with a search for lower electronic states at its top, 4 runs (82 atoms): 2,218 to 9,044 s each on 16 vCPUs (Intel Xeon).", "single points in our DFT code, with searches for lower electronic states, by r²SCAN+rVV10, rev-vdW-DF2, RPBE, 6 runs (1 to 82 atoms): 32 to 5,206 s each on 16 vCPUs (AMD EPYC, AMD EPYC 9755, Intel Xeon, Intel Xeon Platinum 8259CL).", "HSE06+rVV10 single point in our DFT code, started from r²SCAN+rVV10's, with searches for lower electronic states, 2 runs (82 atoms): 55 to 75 s each on one H100.", "single points in our DFT code, with searches for lower electronic states, by r²SCAN+rVV10 (81 atoms): 125 s on 16 vCPUs (AMD EPYC).", "HSE06+rVV10 single point in our DFT code, started from r²SCAN+rVV10's, with searches for lower electronic states, 2 runs (1 to 81 atoms): 14 to 60 s each on one H200.", "r²SCAN+rVV10 relaxation of the solid metal in our DFT code (1 atoms): 7 s on 8 vCPUs (AMD EPYC)."]}